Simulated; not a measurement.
{"material": "amorphous SiO₂/largely crystalline HfO₂ with an oxide layer of Sc, at 10.9×10¹⁴ cations/cm²", "family": "thinner and thicker dipole layers between amorphous silica and largely crystalline hafnia", "design": {"dopant": "Sc", "codopant": null, "share": 50, "cations": 12}, "added_cations_1e14_per_cm2": {"Sc": 10.88}, "method": "Learned potentials made this structure. NEP89 quenched the two films, and PET-MAD relaxed them, and then, with every mass set to 25 u, melted the middle of the stack at 5000 K, held it at 3200 K for 4.5 ps, cooled it to 1400 K in 9 ps and then to 100 K, and relaxed it. r²SCAN at 500 eV (PAW, Γ point, dipole correction) then relaxed it for up to 12 steps, towards 0.12 eV/Å. Atoms tagged 0 stayed where the potentials put them, and those tagged 2 moved as one body. The undoped stacks' and crystalline oxides' values were calculated beforehand in the DFT code, with the same PAW files. A threshold shift is the vacuum step of a blank, which is the same stack with a layer of HfO₂, less this stack's. The blank's layer has as many cations as this one. What HSE06 adds to the blank is taken from a blank with eight. No cell was tested for whether bonds still join the silica to the hafnia.", "check_against_measurements": "At this dose the method failed its check. With La, Al and Y, mean shifts from the blank were 0.37 V off, where predicting no shift gives 0.29, though the three came out in the measured order. From the stack with no layer, which wasn't the check's zero, they were 0.20 V off. The measured values were interpolated or scaled from other doses, and the other elements and quantities are unchecked at this one. Measured with Sc alone, in other stacks: −0.05 V for a whole film of its oxide, with fixed charge taken out (Adachi et al., ECS Transactions 11(4), 157, 2007).", "limits": "There is no silicon channel, gate metal or fixed charge, and the layer was put at the interface by hand. The potentials have no explicit long-range electrostatics. PET-MAD's energies favour large dipoles more than r²SCAN's do, so it probably exaggerates differences between layers. The slab's free faces can set its gap. The melt's height is fixed by an assumed volume for each oxide, which the added thickness mostly repeats.", "note": "This is one small glass. Its step scatters from glass to glass by 0.6 to 1.2 V, depending on the layer, so only the mean of many is a prediction. A state's shares are as the DFT code divides it among the atoms, and another division would give other shares.", "zero_of_the_shifts": "The blank only adds HfO₂ to HfO₂, which should shift nothing, yet its vacuum step lies 0.41 ± 0.05 V from that of the stack with no layer, for an unknown cause. So the zero of these shifts is unsure by about that much, and those from the blank were mostly more negative than the measured ones. This layer's mean shift is negative from the blank and positive from the stack with no layer, so the calculation doesn't show which way it moves a threshold.", "threshold_shift_of_all_cells_V": {"mean": -0.152, "standard_error": 0.078, "cells": 127, "mean_from_the_stack_with_no_layer": 0.263}, "r2SCAN": {"vacuum_step_hafnia_less_silica_eV": -1.75, "slab_gap_eV": 3.864, "highest_filled_state_shares": {"O": 0.94, "Si": 0.02, "Hf": 0.0, "Sc": 0.04}, "lowest_empty_state_shares": {"O": 0.22, "Si": 0.0, "Hf": 0.03, "Sc": 0.75}, "threshold_shift_V": 0.411, "largest_force_left_eV_per_angstrom": 0.09, "dopants": {"Sc": {"effective_coordination_number": 4.96, "oxygen_bond_angstrom": 2.091, "share_of_its_oxygens_on_Si": 0.49, "share_of_its_oxygens_on_Hf": 0.46}}, "Si_O_Si_bridges": 39, "oxygens_on_one_Si": 18, "O_O_bonds": 0}, "structure_from_the_learned_potentials": {"cell_angstrom": [10.5, 10.5, 30.0], "elements": "O O O O O O O O O O Si O O Si O Si O Si Si Si O O Si O Si Si O O O O O O O O O Si Si Si Si O O O O Si Si Si Si O O O O O O Si O Si Si Si O Si Si O O O Si O O O O O O O Hf O O Hf O O O Hf Hf O Hf O Hf Hf Hf Hf O Hf O O Hf O O O Hf Hf Hf O O O O O O O O O O O O Hf Hf O Hf Hf O O O Hf O O Hf O O O O O Hf O O O O O O Hf O O Hf O O O O Hf O O O O Sc O O Sc O Sc Sc Sc O O Sc O O Sc Sc Sc O Sc O O O O O Sc O Sc", "tags": "000000101001100110010111001110000001011111110011010100101011101010111111111211222211112211212122112222211112221211221211111121212122122122112222111111111111111111111111111111", "positions_angstrom": [[5.554, 1.892, 6.377], [6.562, 4.452, 5.868], [10.26, 9.547, 7.814], [0.335, 1.472, 8.933], [4.855, 10.169, 7.741], [3.696, 0.195, 5.4], [10.244, 3.664, 14.434], [0.95, 10.071, 5.487], [0.977, 8.647, 12.694], [6.982, 8.707, 7.842], [5.445, 3.518, 6.671], [4.649, 6.87, 17.215], [5.568, 2.729, 14.135], [2.313, 3.588, 6.304], [0.058, 5.784, 8.08], [3.451, 7.384, 9.788], [2.635, 7.33, 14.907], [0.138, 5.9, 6.465], [1.889, 1.726, 8.536], [4.068, 5.321, 17.15], [4.656, 7.613, 8.646], [2.261, 6.504, 9.185], [1.936, 5.876, 15.082], [9.312, 2.679, 11.707], [2.177, 0.62, 5.861], [10.296, 10.442, 9.143], [8.288, 5.234, 15.54], [2.582, 0.156, 12.116], [7.871, 3.538, 9.675], [8.821, 9.131, 5.784], [3.919, 3.954, 6.213], [5.776, 3.847, 8.261], [0.394, 7.495, 6.115], [2.238, 0.575, 7.469], [6.264, 9.827, 5.601], [7.6, 10.129, 10.498], [7.304, 8.705, 6.229], [2.758, 1.699, 11.579], [0.725, 5.992, 9.548], [8.08, 8.484, 13.953], [8.695, 0.054, 9.384], [6.339, 5.598, 10.288], [2.808, 8.731, 10.436], [5.345, 3.269, 12.651], [7.601, 5.665, 6.311], [6.919, 4.729, 9.065], [7.874, 2.624, 11.04], [8.296, 9.073, 11.476], [7.612, 5.646, 7.933], [4.149, 6.737, 11.081], [9.173, 5.46, 5.864], [6.769, 3.378, 11.956], [2.057, 3.175, 7.852], [10.387, 9.056, 6.271], [0.554, 9.917, 10.461], [5.102, 0.3, 6.257], [5.461, 5.989, 11.588], [5.566, 8.991, 8.607], [0.787, 4.658, 10.44], [1.731, 9.404, 11.445], [9.644, 5.185, 14.636], [7.103, 7.134, 5.774], [6.394, 6.944, 12.513], [1.957, 2.213, 5.438], [6.542, 7.988, 13.746], [1.336, 4.87, 5.954], [6.12, 9.542, 10.032], [6.139, 7.23, 15.142], [1.69, 2.567, 12.445], [10.39, 7.082, 10.425], [2.716, 1.73, 9.962], [7.246, 1.103, 11.122], [4.938, 2.866, 19.338], [1.331, 1.642, 17.146], [1.103, 8.99, 16.979], [1.342, 7.187, 23.067], [4.869, 4.352, 20.764], [9.948, 1.407, 18.889], [8.341, 5.821, 24.543], [10.092, 4.522, 24.172], [4.844, 1.938, 23.07], [4.844, 5.818, 24.539], [10.193, 5.459, 20.376], [8.382, 1.648, 20.921], [1.116, 2.665, 19.001], [6.62, 0.266, 17.358], [6.59, 9.77, 24.169], [6.594, 4.525, 24.17], [10.166, 6.868, 18.959], [6.565, 0.02, 20.632], [6.59, 8.298, 22.777], [1.57, 4.361, 20.182], [1.341, 1.936, 23.071], [1.339, 6.833, 20.947], [1.34, 8.627, 24.592], [8.34, 0.568, 24.547], [4.628, 8.357, 18.92], [9.987, 0.18, 20.547], [10.09, 9.772, 24.17], [3.093, 3.047, 22.786], [10.092, 3.048, 22.784], [8.339, 8.627, 24.589], [4.845, 3.378, 24.596], [6.49, 0.679, 15.266], [8.338, 9.899, 16.718], [4.983, 6.929, 20.602], [3.106, 1.846, 19.025], [4.838, 0.568, 24.542], [10.092, 8.297, 22.78], [3.092, 8.299, 22.78], [1.316, 9.598, 20.618], [8.341, 7.186, 23.065], [3.165, 5.636, 20.424], [6.641, 9.246, 18.917], [4.841, 7.186, 23.065], [3.093, 4.522, 24.172], [1.234, 1.652, 20.821], [1.342, 5.817, 24.54], [3.807, 4.553, 18.548], [6.673, 5.505, 20.374], [8.32, 9.544, 20.856], [2.643, 5.194, 16.401], [1.221, 8.256, 19.048], [2.925, 7.105, 19.005], [8.342, 3.379, 24.597], [0.333, 6.128, 15.356], [10.089, 5.769, 22.584], [3.016, 9.681, 18.718], [8.342, 1.935, 23.072], [4.801, 1.612, 20.965], [1.341, 3.376, 24.6], [3.084, 0.52, 22.586], [2.113, 4.758, 13.947], [3.092, 5.771, 22.586], [10.087, 0.52, 22.587], [3.027, 0.327, 20.472], [4.841, 8.626, 24.593], [6.589, 0.52, 22.586], [8.322, 2.837, 19.164], [4.717, 9.594, 20.598], [1.339, 0.567, 24.544], [6.593, 5.77, 22.582], [6.594, 3.049, 22.783], [3.09, 9.773, 24.17], [8.389, 4.365, 20.614], [4.287, 2.065, 12.144], [3.251, 1.861, 15.111], [4.968, 9.535, 17.069], [3.198, 0.815, 16.942], [5.035, 1.863, 17.235], [8.312, 6.854, 20.933], [6.322, 2.853, 16.0], [5.377, 9.153, 13.785], [4.384, 8.295, 15.541], [8.377, 10.261, 14.779], [10.31, 0.068, 17.156], [9.583, 5.765, 13.075], [9.944, 9.41, 18.898], [4.649, 0.722, 14.141], [5.372, 4.644, 16.398], [7.818, 2.169, 17.133], [9.602, 7.704, 12.062], [0.126, 4.021, 12.126], [1.379, 9.057, 14.929], [6.576, 1.355, 19.157], [8.401, 8.059, 19.341], [4.798, 4.768, 12.451], [6.607, 3.968, 18.868], [10.034, 3.95, 18.789], [3.166, 9.923, 15.177], [10.347, 10.455, 15.037], [1.676, 2.898, 14.509], [7.104, 6.586, 18.582], [6.841, 6.073, 16.634]]}, "structure_after_r2SCAN": {"cell_angstrom": [10.5, 10.5, 30.0], "elements": "O O O O O O O O O O Si O O Si O Si O Si Si Si O O Si O Si Si O O O O O O O O O Si Si Si Si O O O O Si Si Si Si O O O O O O Si O Si Si Si O Si Si O O O Si O O O O O O O Hf O O Hf O O O Hf Hf O Hf O Hf Hf Hf Hf O Hf O O Hf O O O Hf Hf Hf O O O O O O O O O O O O Hf Hf O Hf Hf O O O Hf O O Hf O O O O O Hf O O O O O O Hf O O Hf O O O O Hf O O O O Sc O O Sc O Sc Sc Sc O O Sc O O Sc Sc Sc O Sc O O O O O Sc O Sc", "tags": "000000101001100110010111001110000001011111110011010100101011101010111111111211222211112211212122112222211112221211221211111121212122122122112222111111111111111111111111111111", "positions_angstrom": [[5.554, 1.892, 6.377], [6.562, 4.452, 5.868], [10.26, 9.547, 7.814], [0.335, 1.472, 8.933], [4.855, 10.169, 7.741], [3.696, 0.195, 5.4], [10.302, 3.566, 14.401], [0.95, 10.071, 5.487], [1.033, 8.556, 12.578], [6.982, 8.707, 7.842], [5.445, 3.518, 6.671], [4.698, 6.721, 16.869], [5.698, 2.664, 13.945], [2.313, 3.588, 6.304], [0.058, 5.784, 8.08], [3.464, 7.366, 9.768], [2.671, 7.274, 14.684], [0.138, 5.9, 6.465], [1.889, 1.726, 8.536], [4.142, 5.172, 16.764], [4.656, 7.613, 8.646], [2.306, 6.426, 9.204], [1.928, 5.833, 14.789], [9.321, 2.7, 11.728], [2.177, 0.62, 5.861], [10.296, 10.442, 9.143], [8.297, 5.015, 15.403], [2.643, 0.082, 12.053], [7.942, 3.585, 9.632], [8.821, 9.131, 5.784], [3.919, 3.954, 6.213], [5.776, 3.847, 8.261], [0.394, 7.495, 6.115], [2.238, 0.575, 7.469], [6.264, 9.827, 5.601], [7.603, 10.18, 10.521], [7.304, 8.705, 6.229], [2.785, 1.646, 11.549], [0.752, 5.951, 9.532], [8.308, 8.242, 13.872], [8.698, 0.037, 9.393], [6.232, 5.605, 10.197], [2.784, 8.739, 10.291], [5.361, 3.282, 12.519], [7.601, 5.665, 6.311], [6.919, 4.729, 9.065], [7.917, 2.68, 11.001], [8.316, 9.233, 11.617], [7.612, 5.646, 7.933], [4.161, 6.844, 11.129], [9.173, 5.46, 5.864], [6.764, 3.486, 11.807], [2.057, 3.175, 7.852], [10.387, 9.056, 6.271], [0.536, 9.92, 10.464], [5.102, 0.3, 6.257], [5.449, 5.99, 11.538], [5.566, 8.991, 8.607], [0.815, 4.611, 10.397], [1.754, 9.373, 11.353], [9.692, 5.076, 14.551], [7.103, 7.134, 5.774], [6.555, 6.857, 12.352], [1.957, 2.213, 5.438], [6.744, 7.89, 13.578], [1.336, 4.87, 5.954], [6.15, 9.536, 10.036], [6.252, 7.118, 14.922], [1.72, 2.456, 12.438], [10.411, 7.056, 10.393], [2.73, 1.693, 9.938], [7.236, 1.176, 11.078], [5.13, 2.791, 18.931], [1.518, 1.825, 16.664], [1.267, 9.072, 16.646], [1.53, 7.092, 22.688], [5.062, 4.275, 20.35], [10.205, 1.383, 18.516], [8.53, 5.726, 24.164], [10.28, 4.427, 23.793], [5.033, 1.843, 22.691], [5.033, 5.723, 24.16], [10.362, 5.422, 20.003], [8.586, 1.578, 20.533], [1.33, 2.668, 18.637], [6.818, 0.191, 16.983], [6.778, 9.676, 23.79], [6.783, 4.43, 23.791], [10.348, 6.841, 18.59], [6.765, -0.036, 20.251], [6.779, 8.203, 22.398], [1.736, 4.299, 19.856], [1.529, 1.841, 22.692], [1.509, 6.744, 20.593], [1.529, 8.532, 24.213], [8.528, 0.474, 24.168], [4.829, 8.276, 18.581], [10.186, 0.13, 20.169], [10.278, 9.677, 23.791], [3.281, 2.952, 22.407], [10.28, 2.953, 22.405], [8.527, 8.532, 24.21], [5.034, 3.283, 24.218], [6.749, 0.648, 14.912], [8.521, 9.834, 16.323], [5.137, 6.854, 20.282], [3.288, 1.765, 18.618], [5.027, 0.474, 24.163], [10.28, 8.203, 22.401], [3.28, 8.204, 22.401], [1.505, 9.537, 20.211], [8.53, 7.091, 22.686], [3.322, 5.581, 20.062], [6.86, 9.216, 18.576], [5.029, 7.091, 22.686], [3.281, 4.427, 23.793], [1.447, 1.591, 20.453], [1.531, 5.722, 24.161], [3.877, 4.436, 18.179], [6.839, 5.427, 20.016], [8.524, 9.481, 20.516], [2.735, 4.988, 15.976], [1.393, 8.248, 18.621], [3.085, 7.08, 18.686], [8.531, 3.284, 24.218], [0.364, 6.048, 15.266], [10.278, 5.674, 22.206], [3.237, 9.627, 18.329], [8.53, 1.84, 22.693], [4.982, 1.546, 20.572], [1.53, 3.281, 24.221], [3.273, 0.425, 22.206], [1.966, 4.762, 13.599], [3.28, 5.676, 22.207], [10.276, 0.425, 22.208], [3.223, 0.256, 20.085], [5.03, 8.531, 24.214], [6.777, 0.425, 22.207], [8.528, 2.778, 18.786], [4.911, 9.523, 20.23], [1.527, 0.472, 24.165], [6.782, 5.675, 22.203], [6.783, 2.954, 22.404], [3.279, 9.678, 23.791], [8.547, 4.296, 20.23], [4.335, 2.056, 12.009], [3.417, 1.804, 14.798], [5.223, 9.379, 16.727], [3.37, 0.826, 16.589], [5.269, 1.782, 16.857], [8.515, 6.773, 20.562], [6.651, 2.847, 15.688], [5.629, 9.095, 13.577], [4.51, 8.194, 15.245], [8.55, 10.178, 14.346], [10.387, 0.092, 16.778], [9.629, 5.689, 13.008], [10.088, 9.388, 18.519], [4.865, 0.667, 13.875], [5.458, 4.51, 16.06], [8.103, 2.043, 16.808], [9.615, 7.646, 12.028], [0.267, 3.977, 12.122], [1.561, 9.104, 14.617], [6.772, 1.318, 18.793], [8.581, 8.025, 18.994], [4.775, 4.781, 12.415], [6.797, 3.93, 18.422], [10.221, 3.924, 18.433], [3.386, 9.877, 14.904], [10.5, 10.467, 14.691], [1.754, 2.854, 14.556], [7.153, 6.609, 18.3], [6.872, 5.965, 16.422]]}, "run_times": ["melt and quench of 2 cells with the learned potential PET-MAD, 64 runs (174 atoms): 2,165 to 7,647 s each on 4 vCPUs (AMD EPYC, Intel Xeon).", "r²SCAN relaxation, 128 runs (174 atoms): 92 to 1,336 s each on 16 vCPUs (AMD EPYC, Intel Xeon).", "HSE06 single point, 4 runs (174 atoms): 486 to 856 s each on 16 vCPUs (AMD EPYC, Intel Xeon)."]}